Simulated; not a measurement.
{"formula": "Bi3FeO6", "space_group": "Cmc2_1", "property": "a calculation that gave no result", "of": {"calculation": "a search for hops corrected by DFT", "settings": {"ion": "O", "by": "interstitial", "directions": 3}}, "method": {"name": "a search for hops corrected by DFT, for the crystal as relaxed in r²SCAN+U (U = 2.5 eV on Fe)", "program": "UPET 0.3.1, and the DFT code"}, "notes": ["The remaining notes are on the crystal's structure and ground state.", "In our tests on oxides, the gap in r²SCAN with a U missed measured ones by 0.5 eV on average, and was about as often too wide as too narrow.", "With spin–orbit coupling a gap in r²SCAN+U is usually too narrow, so it needn't be nearer the real one than the gap without.", "r²SCAN+U can choose the wrong magnetic order, or give one to a crystal that really has none."], "structure": {"cell": {"a": 9.514, "b": 11.79, "c": 5.501}, "sites": [["Bi", "4a", 0, 0.1028, 0], ["Bi", "8b", 0.193, 0.3836, -0.0131], ["Fe", "4a", 0, 0.3062, 0.5401], ["O", "4a", 0, 0.2743, 0.2079], ["O", "4a", 0, 0.442, 0.72], ["O", "8b", 0.1526, 0.0342, 0.2521], ["O", "8b", 0.163, 0.2468, 0.701]], "relaxed_in": "r²SCAN+U (U = 2.5 eV on Fe)", "starting_structure": "a calculated one from the Alexandria database"}, "ground_state": {"method": "r²SCAN+U", "program": "dft", "energy_above_hull_meV_per_atom": 70, "magnetic_order": "antiferromagnetic"}, "notes_on_the_results": {"notes": ["No barrier is given for interstitial O in all three directions, since DFT didn't settle the saddle in 10 steps from the learned potential's structure. The search ran in the learned potential PET-OMat, in a supercell of 80 atoms that repeats every 11.0 Å, with the crystal's lattice held. The interstitial is made by adding O²⁻, against a uniform background charge. In PET-OMat the perfect supercell is slightly unstable: relaxed from small random shifts, its atoms end up to 0.49 Å from their sites, and its energy falls by 6.8 meV per atom, or 0.55 eV in all. The hops are those of the distorted supercell, with one of each kind standing for the rest. As the potential relaxes it in this supercell, without DFT, the interstitial can rest in several forms. Form A is at (0.32, 0.09, 0.94), with 1 Fe at 1.91 Å and 2 Bi at 2.22 to 2.33 Å. Form B, which is 0.23 eV higher, is at (0.46, 0.63, 0.46), with 1 Fe at 1.97 Å, 2 Bi at 2.22 to 2.35 Å and 6 O at 2.44 to 2.74 Å. Form C, which is 0.35 eV higher, is at (0.28, 0.17, 0.94), with 1 Fe at 2.04 Å, 2 Bi at 2.26 Å and 5 O at 2.43 to 2.80 Å. Form D, which is 0.47 eV higher, is at (0.07, 0.55, 0.13), with 1 Fe at 2.01 Å and 1 O at 1.47 Å. In r²SCAN+U, form A is the lowest, and form B is 0.02 eV higher and form C is 0.18 eV higher. As DFT relaxed form A, an atom moved 0.8 Å, so its energy may be another form's. Energies are counted from the interstitial's lowest form, and the potential's values, in the same supercell, are in brackets. Those values, all of the potential's other figures below and the lengths of the hops come from structures that the potential relaxed and DFT didn't. The interstitial's hops calculated in r²SCAN+U are one from form A to form B, in which 2 atoms move together, by 2.41 and 1.93 Å, with its saddle at 0.30 eV (0.35); one from form B to form C, in which 2 atoms move together, by 2.88 and 1.93 Å, at 0.48 eV (0.48); one from form A to form C, in which 2 atoms move together, by 2.42 and 1.89 Å, at 0.56 eV (0.54); one from form A to form B, in which 2 atoms move together, by 2.46 and 1.93 Å, at 0.63 eV (0.38); one from form A to form B, in which 2 atoms move, but not in step, by 2.46 and 2.44 Å, at 0.76 eV (0.39). DFT's steps broke off before they had settled the saddle at 0.63 eV and the saddle at 0.76 eV, so each of those energies is only the last step's, and is no result. The potential's own energies, on structures that it relaxed and DFT didn't, give 0.54 eV in this supercell. Taken as they stand, DFT's give a path in all three directions at 0.63 eV. That figure comes from a run that broke down, so it is no result. The path also needs 1 other kind of hop, with a lower saddle, which only the potential calculated. DFT starts each form from the potential's structure, and can relax it into another, so two forms with one energy in DFT may have become the same. In the supercell the potential has 0.35 eV for the saddle that limits its own easiest path, and on the same structures, with no atom moved, a second potential, MACE-MPA-0, has 0.31 eV."]}, "run_times": {"this_calculation": ["The learned potential PET-OMat, relaxations and nudged elastic bands for an interstitial's hops, then single points of the smaller cell in MACE-MPA-0 (81 atoms, at least 17 paths, minima and saddles relaxed again with 321 atoms): 3.0 h on 16 vCPUs (AMD EPYC).", "The learned potential PET-OMat, finite-difference Hessian to precondition DFT's steps, 8 runs (81 atoms): 65 to 93 s each on 4 vCPUs (AMD EPYC), summing to 9.3 min.", "r²SCAN+U single point, 57 runs (81 atoms, 1 k-point, spin-polarised, charged cell): 13 to 30 s each on 16 vCPUs (AMD EPYC), summing to 19 min.", "Together these used 53 vCPU-hours."]}}